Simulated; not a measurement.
{"material": "amorphous SiO₂/largely crystalline HfO₂ with an oxide layer of 75% Ti and 25% Pm", "family": "dipole layers between amorphous silica and largely crystalline hafnia", "design": {"dopant": "Ti", "codopant": "Pm", "share": 25}, "added_cations_1e14_per_cm2": {"Pm": 1.81, "Ti": 5.44}, "method": "Learned potentials made this structure. NEP89 quenched the two films, and PET-MAD relaxed them, and then, with every mass set to 25 u, melted the middle of the stack at 5000 K, held it at 3200 K for 4.5 ps, cooled it to 1400 K in 9 ps and then to 100 K, and relaxed it. r²SCAN in our DFT code at 500 eV (PAW, Γ point, dipole correction) then relaxed it for up to 12 steps, towards 0.12 eV/Å. Atoms tagged 0 stayed where the potentials put them, and those tagged 2 moved as one body. The undoped stacks' and crystalline oxides' values were calculated beforehand in our DFT code, with the same PAW files. A threshold shift is the vacuum step of a blank, which is the same stack with a layer of HfO₂, less this stack's. The learned potential is poor for open 4f shells, so it melted La in place of Pm, and only the DFT relaxation tells the two apart. There Pm is trivalent, with its 4f electrons held in the core, so their levels are left out of the gap.", "check_against_measurements": "This method missed its check: for six elements, differences between mean shifts were 0.32 V off, where 0.25 was allowed and predicting no change gives 0.44. That supports a large change's direction, and not its size. The other quantities are unchecked. No measured shift was compared for Pm. Measured with Ti alone, in other stacks: about +0.25 V for 1 nm of its oxide (Maeng et al., Applied Physics Letters 96, 082905, 2010).", "limits": "There is no silicon channel, gate metal or fixed charge, and the layer was put at the interface by hand. The potentials have no explicit long-range electrostatics. PET-MAD's energies favour large dipoles more than r²SCAN's do, so it probably exaggerates differences between layers. The slab's free faces can set its gap. The melt's height is fixed by an assumed volume for each oxide, which the added thickness mostly repeats.", "note": "This is one small glass. Its step scatters from glass to glass by 0.6 to 1.2 V, depending on the layer, so only the mean of many is a prediction. A state's shares are as our DFT code divides it among the atoms, and another division would give other shares.", "caution": "Some of these results are doubtful; see the notes after them.", "zero_of_the_shifts": "The blank only adds HfO₂ to HfO₂, which should shift nothing, yet its vacuum step lies 0.26 ± 0.05 V from that of the stack with no layer, for an unknown cause. So the zero of these shifts is unsure by about that much, and those from the blank were mostly more negative than the measured ones. This layer's mean shift is negative from the blank and positive from the stack with no layer, so the calculation doesn't show which way it moves a threshold.", "threshold_shift_of_all_cells_V": {"mean": -0.133, "standard_error": 0.073, "cells": 127, "mean_from_the_stack_with_no_layer": 0.135}, "r2SCAN": {"vacuum_step_hafnia_less_silica_eV": -1.579, "slab_gap_eV": 3.606, "highest_filled_state_shares": {"O": 0.93, "Si": 0.01, "Hf": 0.04, "Ti": 0.03, "Pm": 0.0}, "lowest_empty_state_shares": {"O": 0.19, "Si": 0.0, "Hf": 0.05, "Ti": 0.76, "Pm": 0.0}, "threshold_shift_V": -0.365, "largest_force_left_eV_per_angstrom": 0.058, "dopants": {"Pm": {"effective_coordination_number": 4.83, "oxygen_bond_angstrom": 2.337, "share_of_its_oxygens_on_Si": 0.3, "share_of_its_oxygens_on_Hf": 0.6}, "Ti": {"effective_coordination_number": 4.64, "oxygen_bond_angstrom": 1.892, "share_of_its_oxygens_on_Si": 0.25, "share_of_its_oxygens_on_Hf": 0.75}}, "Si_O_Si_bridges": 42, "oxygens_on_one_Si": 13, "O_O_bonds": 0}, "structure_from_the_learned_potentials": {"cell_angstrom": [10.5, 10.5, 29.0], "elements": "O O O O O Si Si O Si Si Si Si O O O O O O Si O O O Si O Si Si O Si Si O O O O O O Si O O O O Si O O O O Si Si Si O O O Si Si Si O O O O O O O Si O O O Si O O Si Si O O Hf Hf O Hf Hf O Hf O O O O O Hf O O O O Hf O O Hf Hf Hf Hf Hf O Hf O O Hf Hf O O O O O O O O Hf O O Hf O Hf O O O O O Hf O O Hf O O O O O Hf O O O O Hf O Hf O O O Hf O Ti Ti O O O Pm Pm O O O O Ti O O Ti Ti O Ti O O O O O", "tags": "11100010101011010011110001001100010111001110101101010011110111000111000021212112221112111112212111112221211122222222222121111112212221112112122211111111111111111111111", "positions_angstrom": [[6.904, 0.612, 9.4], [1.022, 8.048, 9.372], [7.822, 7.264, 12.237], [3.056, 2.138, 5.268], [9.836, 2.84, 7.561], [6.588, 8.017, 8.518], [8.858, 6.053, 11.807], [6.633, 6.939, 7.314], [2.631, 8.224, 9.209], [5.746, 5.693, 6.826], [2.838, 7.511, 14.617], [9.728, 3.36, 6.007], [8.916, 10.256, 10.688], [3.744, 1.374, 13.954], [7.892, 8.933, 8.363], [2.487, 1.928, 11.637], [4.562, 0.267, 6.436], [6.863, 2.815, 7.501], [6.293, 7.296, 11.635], [0.61, 3.747, 11.347], [7.626, 1.846, 11.534], [6.414, 7.396, 10.01], [1.737, 2.535, 6.102], [1.404, 1.349, 7.178], [3.181, 6.99, 6.681], [0.458, 6.574, 9.787], [0.522, 5.616, 8.51], [4.098, 9.515, 7.302], [8.848, 0.83, 11.967], [3.183, 10.02, 12.329], [2.936, 9.624, 8.454], [5.341, 8.984, 8.191], [10.031, 4.957, 6.132], [10.385, 1.411, 12.109], [1.696, 6.51, 6.28], [0.949, 2.197, 11.155], [3.446, 8.123, 10.563], [3.837, 6.401, 18.066], [3.284, 7.019, 8.316], [5.412, 4.876, 8.187], [3.664, 1.049, 12.337], [0.645, 1.725, 9.641], [5.569, 5.965, 12.244], [1.871, 3.975, 6.87], [2.119, 4.818, 13.243], [6.883, 3.196, 5.906], [9.177, 5.533, 18.794], [1.022, 5.111, 12.143], [3.531, 8.483, 6.179], [9.154, 4.941, 17.128], [0.426, 2.668, 5.146], [3.742, 8.546, 12.058], [5.512, 3.273, 8.301], [0.095, 1.511, 8.134], [9.444, 6.516, 10.349], [7.973, 4.686, 11.851], [1.49, 6.083, 10.931], [7.61, 5.228, 14.598], [6.562, 4.777, 5.777], [5.088, 1.11, 11.55], [8.609, 0.538, 13.542], [8.327, 10.307, 9.13], [9.449, 0.382, 8.036], [4.343, 6.039, 6.101], [8.344, 2.953, 5.299], [6.324, 1.582, 10.593], [5.682, 2.872, 9.848], [5.368, 8.511, 12.219], [0.892, 5.282, 6.972], [4.426, 1.811, 6.059], [4.299, 2.592, 7.482], [5.72, 2.302, 5.211], [7.405, 1.711, 23.424], [0.346, 2.454, 19.811], [2.152, 0.568, 23.843], [0.481, 7.818, 19.723], [3.904, 1.718, 23.423], [5.624, 9.306, 20.176], [7.756, 6.386, 16.195], [2.149, 5.822, 23.851], [0.402, 2.971, 21.845], [9.152, 8.261, 23.793], [5.774, 5.628, 16.598], [9.012, 1.555, 19.968], [3.878, 2.512, 19.794], [5.657, 0.568, 23.847], [0.257, 0.842, 18.489], [5.658, 6.766, 19.872], [7.451, 1.194, 18.069], [7.326, 2.658, 19.688], [5.728, 1.481, 19.942], [0.4, 5.497, 22.036], [3.9, 6.972, 23.421], [2.058, 0.018, 18.475], [9.153, 9.629, 22.314], [5.522, 5.158, 18.551], [7.425, 7.913, 19.766], [3.868, 3.838, 18.239], [10.026, 0.974, 14.946], [0.268, 6.057, 18.573], [9.15, 5.82, 23.854], [0.402, 1.714, 23.424], [5.654, 9.632, 22.318], [3.836, 8.75, 15.17], [5.652, 5.824, 23.85], [2.24, 9.266, 20.103], [3.881, 0.905, 18.526], [2.114, 4.036, 20.188], [7.405, 0.246, 22.026], [5.652, 3.01, 23.798], [9.153, 3.006, 23.806], [2.151, 9.635, 22.315], [2.149, 8.263, 23.787], [0.401, 8.223, 21.834], [7.403, 6.968, 23.423], [0.401, 0.25, 22.028], [9.152, 4.378, 22.332], [7.412, 2.969, 21.845], [5.648, 8.264, 23.793], [1.629, 4.849, 16.385], [3.903, 8.224, 21.835], [7.455, 9.232, 18.286], [2.136, 5.143, 18.455], [0.84, 8.783, 17.932], [2.09, 1.481, 20.049], [5.717, 10.497, 18.417], [9.159, 6.796, 20.052], [7.407, 8.218, 21.837], [3.901, 5.496, 22.038], [4.402, 8.828, 17.901], [3.906, 0.25, 22.031], [5.652, 4.384, 22.328], [2.154, 3.009, 23.798], [5.64, 4.019, 20.265], [2.228, 6.742, 19.902], [6.79, 3.646, 18.02], [0.4, 6.97, 23.42], [0.933, 2.544, 15.191], [3.946, 7.873, 19.687], [9.151, 0.563, 23.844], [9.277, 9.347, 20.032], [7.404, 5.496, 22.037], [2.149, 4.382, 22.327], [3.904, 2.971, 21.841], [0.117, 3.74, 16.418], [6.627, 4.756, 13.142], [6.391, 7.929, 16.03], [5.335, 0.64, 16.319], [0.706, 3.4, 18.103], [3.161, 3.891, 14.859], [6.844, 2.652, 15.954], [9.079, 4.204, 19.845], [2.86, 7.599, 13.019], [2.463, 0.334, 16.461], [1.463, 7.5, 15.399], [4.801, 7.362, 16.467], [7.632, 6.258, 18.377], [3.804, 6.316, 15.151], [0.177, 8.687, 16.052], [8.957, 0.09, 18.46], [5.645, 3.492, 13.947], [3.843, 0.128, 15.424], [10.163, 5.807, 12.757], [9.046, 2.571, 15.886], [9.449, 10.37, 16.601], [0.557, 9.827, 14.685], [9.247, 7.643, 15.937]]}, "structure_after_r2SCAN": {"cell_angstrom": [10.5, 10.5, 29.0], "elements": "O O O O O Si Si O Si Si Si Si O O O O O O Si O O O Si O Si Si O Si Si O O O O O O Si O O O O Si O O O O Si Si Si O O O Si Si Si O O O O O O O Si O O O Si O O Si Si O O Hf Hf O Hf Hf O Hf O O O O O Hf O O O O Hf O O Hf Hf Hf Hf Hf O Hf O O Hf Hf O O O O O O O O Hf O O Hf O Hf O O O O O Hf O O Hf O O O O O Hf O O O O Hf O Hf O O O Hf O Ti Ti O O O Pm Pm O O O O Ti O O Ti Ti O Ti O O O O O", "tags": "11100010101011010011110001001100010111001110101101010011110111000111000021212112221112111112212111112221211122222222222121111112212221112112122211111111111111111111111", "positions_angstrom": [[6.919, 0.632, 9.31], [1.108, 8.031, 9.475], [7.947, 7.037, 12.236], [3.056, 2.138, 5.268], [9.836, 2.84, 7.561], [6.588, 8.017, 8.518], [9.033, 5.883, 11.776], [6.633, 6.939, 7.314], [2.691, 8.24, 9.234], [5.746, 5.693, 6.826], [3.01, 7.134, 14.407], [9.728, 3.36, 6.007], [8.863, 10.225, 10.664], [3.88, 1.402, 13.83], [7.892, 8.933, 8.363], [2.435, 1.471, 11.564], [4.562, 0.267, 6.436], [6.863, 2.815, 7.501], [6.444, 7.054, 11.592], [0.779, 3.564, 11.31], [7.55, 1.799, 11.528], [6.492, 7.326, 9.983], [1.737, 2.535, 6.102], [1.404, 1.349, 7.178], [3.181, 6.99, 6.681], [0.575, 6.532, 9.809], [0.522, 5.616, 8.51], [4.098, 9.515, 7.302], [8.76, 0.756, 11.948], [3.539, 9.811, 12.745], [2.936, 9.624, 8.454], [5.341, 8.984, 8.191], [10.031, 4.957, 6.132], [10.322, 1.316, 12.143], [1.696, 6.51, 6.28], [0.954, 2.002, 11.158], [3.571, 8.343, 10.548], [4.076, 6.02, 17.712], [3.284, 7.019, 8.316], [5.412, 4.876, 8.187], [3.734, 0.873, 12.302], [0.598, 1.596, 9.652], [5.755, 5.657, 12.073], [1.871, 3.975, 6.87], [2.36, 4.604, 13.095], [6.883, 3.196, 5.906], [9.421, 5.167, 18.43], [1.215, 4.937, 12.072], [3.531, 8.483, 6.179], [9.424, 4.633, 16.757], [0.426, 2.668, 5.146], [3.927, 8.368, 12.084], [5.512, 3.273, 8.301], [0.095, 1.511, 8.134], [9.584, 6.524, 10.39], [8.213, 4.494, 11.604], [1.646, 5.915, 10.848], [7.895, 4.907, 14.243], [6.562, 4.777, 5.777], [5.056, 0.903, 11.366], [8.518, 0.437, 13.509], [8.328, 10.303, 9.093], [9.449, 0.382, 8.036], [4.343, 6.039, 6.101], [8.344, 2.953, 5.299], [6.296, 1.525, 10.514], [5.659, 2.857, 9.853], [5.528, 8.226, 12.252], [0.892, 5.282, 6.972], [4.426, 1.811, 6.059], [4.299, 2.592, 7.482], [5.72, 2.302, 5.211], [7.663, 1.304, 23.026], [0.591, 2.058, 19.418], [2.41, 0.16, 23.445], [0.716, 7.443, 19.338], [4.162, 1.31, 23.025], [5.876, 8.913, 19.786], [7.992, 6.035, 15.849], [2.407, 5.414, 23.453], [0.659, 2.564, 21.446], [9.41, 7.853, 23.394], [6.023, 5.322, 16.221], [9.229, 1.158, 19.548], [4.118, 2.128, 19.384], [5.914, 0.16, 23.448], [0.515, 0.47, 18.128], [5.908, 6.362, 19.484], [7.669, 0.798, 17.638], [7.553, 2.279, 19.242], [5.971, 1.086, 19.538], [0.657, 5.089, 21.638], [4.157, 6.564, 23.023], [2.3, -0.369, 18.105], [9.41, 9.221, 21.916], [5.756, 4.761, 18.128], [7.658, 7.52, 19.383], [4.097, 3.45, 17.808], [10.293, 0.731, 14.598], [0.516, 5.679, 18.239], [9.407, 5.412, 23.456], [0.659, 1.306, 23.026], [5.911, 9.225, 21.92], [4.029, 8.362, 14.934], [5.909, 5.416, 23.452], [2.495, 8.878, 19.716], [4.12, 0.542, 18.097], [2.386, 3.629, 19.806], [7.662, -0.162, 21.628], [5.909, 2.602, 23.4], [9.411, 2.598, 23.408], [2.409, 9.227, 21.916], [2.406, 7.855, 23.389], [0.659, 7.815, 21.436], [7.66, 6.561, 23.025], [0.659, -0.158, 21.63], [9.409, 3.971, 21.933], [7.669, 2.561, 21.447], [5.906, 7.856, 23.395], [1.882, 4.543, 16.08], [4.16, 7.816, 21.436], [7.714, 8.855, 17.916], [2.38, 4.785, 18.108], [1.026, 8.443, 17.574], [2.348, 1.091, 19.66], [5.948, 10.109, 18.027], [9.393, 6.412, 19.692], [7.664, 7.81, 21.438], [4.159, 5.088, 21.64], [4.657, 8.448, 17.552], [4.163, -0.158, 21.632], [5.91, 3.976, 21.93], [2.412, 2.601, 23.4], [5.904, 3.622, 19.845], [2.47, 6.361, 19.545], [6.988, 3.226, 17.53], [0.658, 6.563, 23.022], [1.203, 2.257, 14.84], [4.198, 7.467, 19.32], [9.408, 0.155, 23.446], [9.531, 8.961, 19.661], [7.662, 5.088, 21.639], [2.407, 3.974, 21.929], [4.162, 2.564, 21.443], [0.361, 3.433, 16.062], [6.835, 4.397, 12.889], [6.651, 7.61, 15.662], [5.534, 0.233, 15.885], [0.954, 3.036, 17.736], [3.438, 3.639, 14.666], [7.115, 2.068, 15.553], [9.305, 3.813, 19.442], [2.977, 7.308, 12.81], [2.639, -0.082, 16.054], [1.639, 7.174, 15.172], [5.068, 7.055, 16.128], [7.87, 5.866, 18.017], [4.014, 5.956, 14.874], [0.33, 8.41, 15.674], [9.201, -0.285, 18.098], [5.889, 3.169, 13.825], [4.008, -0.214, 14.998], [10.349, 5.606, 12.706], [9.314, 2.256, 15.594], [9.72, 10.073, 16.244], [0.635, 9.49, 14.221], [9.434, 7.344, 15.575]]}, "notes_on_the_results": {"known_limit": "Where our DFT code holds a lanthanide's 4f shell in the core, it uses pslibrary's PAW files with an added f projector. That projector was set by agreement with VASP, so a repeat in VASP isn't wholly independent. "}, "run_times": ["melt and quench of 2 cells with the learned potential PET-MAD, 64 runs (167 atoms): 2,032 to 8,424 s each on 4 vCPUs (AMD EPYC, Intel Xeon).", "r²SCAN relaxation in our DFT code, 128 runs (167 atoms): 123 to 1,285 s each on 16 vCPUs (AMD EPYC, Intel Xeon).", "HSE06 single point in our DFT code, 4 runs (167 atoms): 502 to 1,219 s each on 16 vCPUs (AMD EPYC, Intel Xeon)."]}